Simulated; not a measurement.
{"formula": "Li3CuF6", "space_group": "Pna2_1", "property": "electric field gradients and quadrupole couplings", "method": {"name": "r²SCAN", "program": "dft", "known_error": "In our tests on 74 crystals, none a known magnet or with a U, 83 quadrupole couplings lay typically 10% from the measured ones, but small ones can be far off, and in four salts with nearly degenerate d orbitals Fe's Mössbauer splittings were mostly 1.6 to 3 times too large."}, "notes": ["The gradients are for atoms at rest. Vzz is the tensor's principal value of largest size. A coupling is the size of eQVzz/h, for the isotope's tabulated quadrupole moment Q (Stone, IAEA, INDC(NDS)-0833, 2021). A site's number counts its element's sites in the structure's order.", "The gradients are those of the magnetic state, whose order, uneven filling of the orbitals or slight distortion can give a site a gradient or an asymmetry that the structure's symmetry forbids. Where it makes a site's atoms differ, the largest is given. An NQR line leaves out the hyperfine field of that order, which would split it.", "The remaining notes are on the crystal's structure and ground state.", "r²SCAN can choose the wrong magnetic order, or give one to a crystal that really has none."], "caution": "The crystal's structure or ground state is in some doubt; see the notes after the results.", "values": {"sites": {"Li1": {"Vzz_1e21_V_per_m2": 0.019, "asymmetry": 0.71, "isotope": "7Li", "quadrupole_coupling_size_MHz": 0.018, "highest_NQR_line_MHz": 0.01}, "Li2": {"Vzz_1e21_V_per_m2": -0.079, "asymmetry": 0.22, "isotope": "7Li", "quadrupole_coupling_size_MHz": 0.077, "highest_NQR_line_MHz": 0.039}, "Li3": {"Vzz_1e21_V_per_m2": 0.02, "asymmetry": 0.06, "isotope": "7Li", "quadrupole_coupling_size_MHz": 0.019, "highest_NQR_line_MHz": 0.009}, "Cu": {"Vzz_1e21_V_per_m2": 1.37, "asymmetry": 0.55, "Vzz_axis": "towards a neighbouring F", "isotope": "63Cu", "quadrupole_coupling_size_MHz": 7.26, "highest_NQR_line_MHz": 3.81}, "F1": {"Vzz_1e21_V_per_m2": 10.8, "asymmetry": 0.1}, "F2": {"Vzz_1e21_V_per_m2": 13.3, "asymmetry": 0.27}, "F3": {"Vzz_1e21_V_per_m2": 12.1, "asymmetry": 0.16}, "F4": {"Vzz_1e21_V_per_m2": 10.9, "asymmetry": 0.14}, "F5": {"Vzz_1e21_V_per_m2": 12.5, "asymmetry": 0.22}, "F6": {"Vzz_1e21_V_per_m2": 12.1, "asymmetry": 0.18}}}, "structure": {"cell": {"a": 9.519, "b": 8.286, "c": 4.928}, "sites": [["Li", "4a", 0.1036, 0.0515, 0], ["Li", "4a", 0.1245, 0.6377, 0.4885], ["Li", "4a", 0.149, 0.4466, 0.9926], ["Cu", "4a", 0.1288, 0.2599, 0.4945], ["F", "4a", 0.0128, 0.4174, 0.6691], ["F", "4a", 0.0241, 0.0935, 0.6512], ["F", "4a", 0.0228, 0.2554, 0.1711], ["F", "4a", 0.2289, 0.4381, 0.3478], ["F", "4a", 0.2399, 0.2653, 0.8102], ["F", "4a", 0.2469, 0.1103, 0.3137]], "relaxed_in": "r²SCAN", "starting_structure": "a calculated one from the Materials Project"}, "ground_state": {"method": "r²SCAN", "program": "dft", "energy_above_hull_meV_per_atom": 0, "magnetic_order": "ferromagnetic"}, "notes_on_the_results": {"notes": ["By Löwdin's projections, Cu's d orbitals hold 8.77 electrons, and dxy + dx²−y² − (dxz + dyz)/2 − dz² is 0.00, with z along the axis of Vzz. These counts move charge from anions to cations, so they compare only between sites with like neighbours, and to about 0.03 electron. A positive imbalance makes Vzz more positive, but uneven p orbitals, which aren't counted, often outweigh it.", "The remaining notes are on the crystal's structure and ground state.", "Without a U, the gap in r²SCAN of a compound with moments on an open d shell can be several times too narrow."]}, "run_times": {"this_property": ["r²SCAN single point with electric field gradients (40 atoms, 112 k-points, spin-polarised): 2.2 min on 16 vCPUs (Intel Xeon).", "r²SCAN single point (40 atoms, 112 k-points, spin-polarised): 2.5 min on 16 vCPUs (Intel Xeon).", "Together these used 75 vCPU-minutes."]}}